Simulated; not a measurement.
{"material": "amorphous SiO₂/largely crystalline HfO₂ with an oxide layer of 50% Ba and 50% V", "family": "dipole layers between amorphous silica and largely crystalline hafnia", "design": {"dopant": "Ba", "codopant": "V", "share": 50}, "added_cations_1e14_per_cm2": {"Ba": 3.63, "V": 3.63}, "method": "Learned potentials made this structure. NEP89 quenched the two films, and PET-MAD relaxed them, and then, with every mass set to 25 u, melted the middle of the stack at 5000 K, held it at 3200 K for 4.5 ps, cooled it to 1400 K in 9 ps and then to 100 K, and relaxed it. r²SCAN at 500 eV (PAW, Γ point, dipole correction) then relaxed it for up to 12 steps, towards 0.12 eV/Å. Atoms tagged 0 stayed where the potentials put them, and those tagged 2 moved as one body. The undoped stacks' and crystalline oxides' values were calculated beforehand in the DFT code, with the same PAW files. A threshold shift is the vacuum step of a blank, which is the same stack with a layer of HfO₂, less this stack's.", "check_against_measurements": "This method missed its check: for six elements, differences between mean shifts were 0.32 V off, where 0.25 was allowed and predicting no change gives 0.44. That supports a large change's direction, and not its size. The other quantities are unchecked. No measured shift was compared for Ba. No measured shift was compared for V.", "limits": "There is no silicon channel, gate metal or fixed charge, and the layer was put at the interface by hand. The potentials have no explicit long-range electrostatics. PET-MAD's energies favour large dipoles more than r²SCAN's do, so it probably exaggerates differences between layers. The slab's free faces can set its gap. The melt's height is fixed by an assumed volume for each oxide, which the added thickness mostly repeats.", "note": "This is one small glass. Its step scatters from glass to glass by 0.6 to 1.2 V, depending on the layer, so only the mean of many is a prediction. A state's shares are as the DFT code divides it among the atoms, and another division would give other shares.", "zero_of_the_shifts": "The blank only adds HfO₂ to HfO₂, which should shift nothing, yet its vacuum step lies 0.26 ± 0.05 V from that of the stack with no layer, for an unknown cause. So the zero of these shifts is unsure by about that much, and those from the blank were mostly more negative than the measured ones.", "threshold_shift_of_all_cells_V": {"mean": -0.621, "standard_error": 0.083, "cells": 127, "mean_from_the_stack_with_no_layer": -0.362}, "r2SCAN": {"vacuum_step_hafnia_less_silica_eV": 0.345, "slab_gap_eV": 1.325, "highest_filled_state_shares": {"Si": 0.0, "O": 0.95, "Hf": 0.05, "Ba": 0.0, "V": 0.0}, "lowest_empty_state_shares": {"Si": 0.01, "O": 0.24, "Hf": 0.01, "Ba": 0.0, "V": 0.73}, "threshold_shift_V": -1.853, "largest_force_left_eV_per_angstrom": 0.668, "dopants": {"Ba": {"effective_coordination_number": 6.32, "oxygen_bond_angstrom": 2.719, "share_of_its_oxygens_on_Si": 0.58, "share_of_its_oxygens_on_Hf": 0.5}, "V": {"effective_coordination_number": 3.89, "oxygen_bond_angstrom": 1.724, "share_of_its_oxygens_on_Si": 0.33, "share_of_its_oxygens_on_Hf": 0.5}}, "Si_O_Si_bridges": 42, "oxygens_on_one_Si": 12, "O_O_bonds": 0}, "structure_from_the_learned_potentials": {"cell_angstrom": [10.5, 10.5, 30.0], "elements": "Si O O O O O O Si O Si O O Si O Si Si O O O O O O O Si O Si Si Si O Si O O Si O Si O O O Si Si O O O O O O Si Si O O O O O O Si Si O O O O O Si Si O O O O Si O Si O Si O Hf Hf O Hf Hf Hf O O Hf Hf O O Hf Hf O Hf O O O O O O O Hf O Hf Hf O O O Hf O O O O O O Hf O O Hf O O O Hf O O O Hf O O O Hf O Hf O O O O O O O Hf Hf O Hf Hf O O O O O O O Ba O Ba V O V O O V O Ba O O V O Ba O O O", "tags": "0001010101010001011001101010100111000001011010011110001100101100101111101222212122212212112121222111122122112211111112222221122111212121122121111111111111111111111111", "positions_angstrom": [[4.192, 7.309, 6.356], [10.113, 2.678, 7.032], [5.676, 0.878, 5.234], [8.81, 5.614, 12.627], [7.445, 2.252, 6.74], [2.503, 5.634, 10.763], [2.158, 2.069, 6.51], [5.08, 8.31, 12.133], [2.629, 6.923, 6.128], [1.319, 2.34, 12.774], [1.363, 6.406, 8.457], [2.537, 10.009, 14.171], [7.486, 5.762, 8.69], [6.693, 7.176, 8.577], [5.198, 10.013, 6.053], [8.722, 0.227, 9.863], [8.448, 8.192, 6.49], [9.152, 7.84, 11.186], [0.497, 9.053, 12.678], [10.499, 6.681, 6.089], [5.989, 3.708, 5.366], [3.761, 3.349, 10.194], [1.18, 7.971, 10.453], [3.377, 1.341, 7.306], [0.096, 9.579, 15.167], [1.363, 6.176, 6.829], [0.912, 10.067, 13.881], [5.959, 2.256, 6.116], [7.793, 5.57, 10.264], [1.162, 3.162, 7.192], [6.44, 9.789, 7.074], [0.508, 1.056, 13.365], [1.271, 6.404, 10.046], [10.179, 10.225, 10.428], [8.837, 1.728, 7.337], [5.156, 6.067, 5.997], [8.263, 9.516, 8.892], [6.666, 4.734, 7.736], [5.213, 7.354, 9.194], [3.281, 8.506, 14.296], [4.788, 8.552, 5.45], [6.873, 1.492, 13.19], [4.839, 5.806, 9.647], [4.737, 2.256, 7.216], [7.78, 0.248, 11.181], [1.644, 3.34, 8.748], [6.424, 5.077, 6.142], [7.119, 10.479, 12.636], [6.661, 5.878, 15.013], [4.745, 4.848, 12.096], [5.721, 3.569, 14.17], [8.926, 6.031, 8.007], [8.643, 1.626, 8.944], [3.774, 10.405, 6.722], [6.883, 2.474, 14.533], [9.018, 6.22, 11.121], [4.245, 7.67, 7.954], [7.83, 5.786, 5.642], [5.084, 8.252, 10.506], [1.404, 4.589, 6.506], [2.134, 7.528, 14.892], [10.498, 8.806, 11.174], [8.938, 6.659, 6.496], [8.978, 0.225, 6.724], [2.537, 2.756, 13.685], [2.813, 1.052, 8.804], [10.425, 5.657, 10.551], [2.466, 2.395, 9.753], [1.827, 1.972, 11.196], [3.966, 4.947, 10.683], [0.252, 3.559, 12.728], [8.029, 9.513, 7.282], [4.709, 8.653, 15.062], [9.547, 1.58, 24.339], [4.3, 9.413, 23.238], [0.801, 7.974, 24.763], [6.048, 1.578, 24.34], [6.94, 8.083, 14.95], [9.547, 6.829, 24.338], [4.486, 9.579, 21.086], [2.549, 8.296, 22.946], [7.797, 9.416, 23.242], [2.549, 6.826, 24.335], [4.129, 6.987, 20.884], [0.795, 5.533, 24.705], [0.798, 4.162, 23.237], [9.609, 5.575, 20.591], [7.793, 5.536, 24.712], [7.676, 3.355, 19.09], [8.763, 7.333, 15.081], [7.8, 2.728, 24.765], [3.05, 8.514, 18.962], [6.049, 3.048, 22.95], [0.828, 6.806, 20.092], [7.8, 7.977, 24.766], [4.298, 7.974, 24.764], [7.797, 4.166, 23.24], [2.904, 4.606, 18.932], [7.547, 8.172, 18.674], [6.098, 0.594, 20.538], [7.719, 9.715, 21.129], [2.549, 3.046, 22.945], [4.296, 2.725, 24.764], [0.892, 8.639, 19.14], [7.794, 0.286, 24.714], [9.536, 0.327, 22.754], [5.892, 9.617, 19.088], [0.444, 7.68, 17.459], [0.801, 2.724, 24.763], [2.544, 0.322, 22.753], [2.442, 5.543, 20.596], [7.997, 6.891, 20.315], [5.937, 1.929, 18.779], [4.371, 3.104, 19.508], [4.55, 1.784, 20.916], [7.117, 8.983, 16.714], [9.418, 4.381, 19.113], [0.799, 9.412, 23.237], [9.547, 8.3, 22.95], [6.044, 0.325, 22.754], [0.795, 0.283, 24.707], [4.298, 4.163, 23.237], [2.545, 5.572, 22.752], [7.948, 3.599, 17.103], [4.308, 4.474, 21.117], [6.049, 6.826, 24.339], [6.042, 5.575, 22.752], [6.113, 5.806, 20.643], [0.591, 9.515, 20.977], [0.838, 4.458, 21.157], [4.299, 0.283, 24.71], [7.745, 9.551, 13.768], [6.05, 8.299, 22.95], [8.005, 1.618, 20.166], [9.536, 5.576, 22.753], [8.403, 5.305, 16.209], [9.44, 0.193, 20.644], [9.548, 3.05, 22.95], [2.549, 1.577, 24.337], [0.224, 7.488, 15.598], [4.298, 5.532, 24.708], [8.036, 6.572, 17.603], [7.724, 4.427, 21.076], [9.301, 9.398, 18.946], [3.581, 8.171, 12.702], [3.041, 2.003, 18.292], [5.755, 7.223, 19.141], [4.458, 1.951, 12.4], [5.978, 7.225, 12.976], [8.972, 0.58, 16.585], [1.357, 1.446, 18.31], [8.321, 3.143, 11.675], [5.403, 5.376, 13.809], [5.973, 4.468, 19.156], [10.37, 5.431, 15.787], [4.468, 8.372, 19.87], [6.643, 1.508, 15.743], [4.779, 0.16, 16.981], [8.304, 3.349, 14.423], [0.628, 2.196, 16.994], [9.05, 3.88, 12.856], [4.066, 5.628, 14.609], [2.093, 4.258, 16.332], [5.61, 9.865, 12.358], [1.408, 10.292, 17.935], [0.267, 1.511, 19.625]]}, "structure_after_r2SCAN": {"cell_angstrom": [10.5, 10.5, 30.0], "elements": "Si O O O O O O Si O Si O O Si O Si Si O O O O O O O Si O Si Si Si O Si O O Si O Si O O O Si Si O O O O O O Si Si O O O O O O Si Si O O O O O Si Si O O O O Si O Si O Si O Hf Hf O Hf Hf Hf O O Hf Hf O O Hf Hf O Hf O O O O O O O Hf O Hf Hf O O O Hf O O O O O O Hf O O Hf O O O Hf O O O Hf O O O Hf O Hf O O O O O O O Hf Hf O Hf Hf O O O O O O O Ba O Ba V O V O O V O Ba O O V O Ba O O O", "tags": "0001010101010001011001101010100111000001011010011110001100101100101111101222212122212212112121222111122122112211111112222221122111212121122121111111111111111111111111", "positions_angstrom": [[4.192, 7.309, 6.356], [10.113, 2.678, 7.032], [5.676, 0.878, 5.234], [8.893, 5.541, 12.624], [7.445, 2.252, 6.74], [2.517, 5.594, 10.734], [2.158, 2.069, 6.51], [5.111, 8.344, 12.11], [2.629, 6.923, 6.128], [1.564, 2.384, 12.846], [1.363, 6.406, 8.457], [2.595, 9.976, 14.188], [7.486, 5.762, 8.69], [6.693, 7.176, 8.577], [5.198, 10.013, 6.053], [8.753, 0.215, 9.864], [8.448, 8.192, 6.49], [9.204, 7.805, 11.195], [0.579, 9.103, 12.615], [10.499, 6.681, 6.089], [5.989, 3.708, 5.366], [3.818, 3.377, 10.034], [1.212, 7.938, 10.444], [3.377, 1.341, 7.306], [0.11, 9.676, 15.052], [1.363, 6.176, 6.829], [0.999, 10.117, 13.815], [5.959, 2.256, 6.116], [7.812, 5.554, 10.262], [1.162, 3.162, 7.192], [6.44, 9.789, 7.074], [0.661, 1.121, 13.315], [1.286, 6.373, 10.046], [10.229, 10.196, 10.357], [8.837, 1.728, 7.337], [5.156, 6.067, 5.997], [8.263, 9.516, 8.892], [6.666, 4.734, 7.736], [5.213, 7.354, 9.194], [3.297, 8.451, 14.289], [4.788, 8.552, 5.45], [7.018, 1.541, 13.05], [4.831, 5.808, 9.554], [4.737, 2.256, 7.216], [7.846, 0.152, 11.189], [1.644, 3.34, 8.748], [6.424, 5.077, 6.142], [7.171, 10.467, 12.663], [6.707, 5.902, 14.963], [4.811, 4.836, 11.968], [5.968, 3.713, 13.859], [8.926, 6.031, 8.007], [8.643, 1.626, 8.944], [3.774, 10.405, 6.722], [6.988, 2.576, 14.367], [9.05, 6.179, 11.133], [4.245, 7.67, 7.954], [7.83, 5.786, 5.642], [5.07, 8.281, 10.478], [1.404, 4.589, 6.506], [2.131, 7.496, 14.884], [10.534, 8.792, 11.144], [8.938, 6.659, 6.496], [8.978, 0.225, 6.724], [2.872, 2.582, 13.712], [2.813, 1.052, 8.804], [10.446, 5.613, 10.537], [2.501, 2.42, 9.737], [1.922, 2.094, 11.216], [3.996, 4.95, 10.613], [0.625, 3.715, 13.051], [8.029, 9.513, 7.282], [4.715, 8.59, 15.07], [9.179, 2.023, 23.959], [3.931, 9.856, 22.858], [0.432, 8.417, 24.383], [5.68, 2.021, 23.96], [6.886, 8.179, 15.221], [9.179, 7.272, 23.958], [4.084, 10.034, 20.73], [2.181, 8.74, 22.566], [7.429, 9.859, 22.861], [2.18, 7.269, 23.955], [3.716, 7.422, 20.545], [0.427, 5.977, 24.325], [0.43, 4.606, 22.857], [9.246, 6.068, 20.235], [7.425, 5.979, 24.332], [7.26, 3.721, 18.749], [8.731, 7.445, 15.001], [7.431, 3.171, 24.385], [2.667, 8.91, 18.594], [5.68, 3.492, 22.57], [0.466, 7.292, 19.885], [7.431, 8.421, 24.386], [3.929, 8.418, 24.384], [7.428, 4.609, 22.86], [2.551, 5.049, 18.582], [7.165, 8.785, 18.54], [5.687, 1.053, 20.206], [7.356, 10.106, 20.658], [2.18, 3.489, 22.564], [3.928, 3.168, 24.384], [0.552, 9.093, 18.857], [7.425, 0.73, 24.334], [9.168, 0.77, 22.374], [5.452, 10.085, 18.749], [-0.006, 7.938, 17.339], [0.432, 3.168, 24.383], [2.176, 0.765, 22.373], [2.056, 5.979, 20.243], [7.665, 7.351, 19.986], [5.577, 2.376, 18.456], [3.999, 3.552, 19.158], [4.141, 2.235, 20.562], [6.943, 9.578, 16.61], [8.862, 5.194, 18.48], [0.43, 9.856, 22.857], [9.179, 8.744, 22.57], [5.675, 0.769, 22.374], [0.427, 0.727, 24.327], [3.93, 4.607, 22.857], [2.177, 6.015, 22.372], [7.628, 3.8, 16.797], [3.964, 4.926, 20.744], [5.68, 7.27, 23.959], [5.674, 6.018, 22.372], [5.74, 6.227, 20.279], [0.252, 10.019, 20.637], [0.427, 4.875, 20.732], [3.93, 0.727, 24.329], [7.713, 9.612, 13.876], [5.681, 8.742, 22.57], [7.602, 2.078, 19.924], [9.168, 6.019, 22.373], [8.414, 5.604, 16.424], [9.093, 0.685, 20.277], [9.18, 3.494, 22.57], [2.18, 2.02, 23.957], [0.145, 7.622, 15.487], [3.93, 5.976, 24.328], [7.384, 7.207, 17.173], [7.413, 4.856, 20.669], [9.025, 9.872, 18.634], [3.618, 8.171, 12.692], [2.712, 2.427, 17.943], [5.4, 7.704, 18.891], [4.721, 2.102, 12.152], [6.042, 7.232, 12.849], [8.897, 0.77, 16.221], [1.03, 1.878, 17.909], [8.951, 3.019, 11.655], [5.577, 5.522, 13.691], [5.617, 4.908, 18.771], [10.334, 5.592, 15.776], [4.064, 8.801, 19.541], [6.496, 1.66, 15.537], [4.507, 0.551, 16.566], [8.542, 3.175, 14.331], [0.428, 2.569, 16.528], [9.374, 3.861, 12.92], [4.167, 5.726, 14.403], [2.148, 4.544, 15.909], [5.647, 9.893, 12.341], [1.061, 10.708, 17.59], [-0.177, 2.004, 19.144]]}, "run_times": ["melt and quench of 2 cells with the learned potential PET-MAD, 64 runs (166 atoms): 2,913 to 5,235 s each on 4 vCPUs (AMD EPYC, Intel Xeon).", "r²SCAN relaxation, 128 runs (166 atoms): 122 to 1,188 s each on 16 vCPUs (AMD EPYC, Intel Xeon).", "HSE06 single point, 4 runs (166 atoms): 581 to 1,053 s each on 16 vCPUs (AMD EPYC)."]}